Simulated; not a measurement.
{"formula": "BaAu4Al4", "space_group": "I4/m", "property": "orbital make-up of the electronic states", "method": {"name": "r²SCAN, with Löwdin's projections of the states", "program": "our DFT code", "known_error": "In our tests on 61 crystals, our DFT code and VASP agreed within 0.05 eV on a centre and 1 point on a share nine times in ten, but another choice of orbitals often changes a share by 10 to 60% of itself, and typically moves a centre by 0.1 eV, or by 0.3 for an early metal's d and 0.7 for a metal's p."}, "notes": ["Our DFT code projects the states on free atoms' orbitals, made orthogonal by Löwdin's method, and our own script averages over energy, so counts and shares are approximate.", "A shell's centre is the mean energy of the middle 80% of its filled states, over all its element's atoms, and its marks are the means around their 10% and 90% points. Its count includes its share of the bonds, so a formally empty shell has one too.", "Energies are from the Fermi level, and states are counted down to −12 eV, or −17 for Ba 5p and Al 3p. A shell may have gaps between its marks, so its centre is a mean and needn't be a level. Weight in a distant band can pull a mark far out, and the centre too.", "Densities of states are of both spins, and are converged to about 5%, except beside narrow peaks and in dips. Those at the Fermi level are averaged over about 0.1 eV, so beside a steep edge they take in its tail.", "The rest of the states lies in shells that aren't named, such as most elements' outer s, or in no orbital, as between the atoms. Most metals' empty p shells aren't projected on, so their neighbours' counts and shares take in part of that weight.", "The empty d shell of Ba is projected on for the shares, and not for the counts.", "The d shell of Ba is wide enough to take in part of the neighbours' states, so its weight at the Fermi level can be too high.", "These states are calculated without spin–orbit coupling, which would split Au 5d and Ba 5p."], "structure": {"cell": {"a": 8.929, "c": 4.764}, "sites": [["Ba", "2a", 0, 0, 0], ["Au", "8h", 0.1951, 0.3304, 0], ["Al", "8h", 0.1139, 0.6064, 0]], "relaxed_in": "r²SCAN", "starting_structure": "a calculated one from the Alexandria database"}, "values": {"filled_shells": {"Ba 5p": {"electrons_per_atom": 6.0, "centre_eV": -14.41, "lower_mark_eV": -14.5, "upper_mark_eV": -14.2}, "Au 5d": {"electrons_per_atom": 9.6, "centre_eV": -5.72, "lower_mark_eV": -7.1, "upper_mark_eV": -4.5}, "Al 3p": {"electrons_per_atom": 2.5, "centre_eV": -4.04, "lower_mark_eV": -8.4, "upper_mark_eV": -0.8}}, "states_at_the_fermi_level_per_eV_per_atom": 0.18, "mean_states_per_eV_per_atom_in_ranges_from_the_fermi_level": {"−1.5 to 0 eV": 0.27, "−0.3 to 0 eV": 0.17, "0 to 0.3 eV": 0.27, "0 to 1.5 eV": 0.36}, "shares_at_the_fermi_level_percent": {"Al 3p": 32, "Ba 5d": 30, "Au 5d": 8, "the rest": 29}, "states_at_the_fermi_level_per_eV_per_atom_of_its_element": {"Ba 5d": 0.49, "Au 5d": 0.032, "Al 3p": 0.13}}, "ground_state": {"method": "r²SCAN", "program": "our DFT code", "energy_above_hull_meV_per_atom": 0, "magnetic_order": "none"}, "notes_on_the_results": {"notes": ["Within 1.5 eV of the Fermi level the density of states, per eV and atom and averaged over about 0.1 eV, is highest (0.42) at +0.40 eV. Within 1.5 eV of the Fermi level it is lowest (0.16) at −0.10 eV."]}, "run_times": {"this_property": ["Our DFT code, r²SCAN single point with density of states, 2 runs (9 atoms, 9×9×9 k-mesh, 16×16×16 k-mesh for the density of states): 32 to 37 s each on 16 vCPUs (AMD EPYC).", "Of these, the runs added for the analysis of the shells (methods run: r²SCAN) used 8.5 vCPU-minutes.", "Of these, the runs added for the analysis of the Fermi level (methods run: r²SCAN) used 9.9 vCPU-minutes.", "A calculation may also rest on runs that weren't added for it."]}}